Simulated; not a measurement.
{"formula": "Zr4GaC2", "space_group": "Cmcm", "property": "phonon-limited electrical resistivity", "method": {"name": "Harmonic phonons and their coupling to the electrons by linear response in r²SCAN, without spin–orbit coupling, and then the Boltzmann equation, whose result our own script scales to the converged plasma energy", "program": "dft", "known_error": "In our tests it gave 0.35 to 1.6 times the measured resistivities of 37 compounds, and typically 0.85 times."}, "notes": ["The mesh of phonons stands for a supercell 12 Å wide. The electrons' smearing of 0.4 eV, with which the phonons were calculated, can hide a weak charge-density wave. For the sums over the Fermi surface, the phonons and their coupling were interpolated onto a much denser mesh.", "The resistivity that is given without an axis is the inverse of the conductivity's mean over directions, the mean free path is a mean too, and the plasma energy a root mean square.", "In our tests on 20 superconductors, λ in r²SCAN was typically 1.5 times the value inferred from experiment."], "caution": "Some of these results are doubtful; see the notes after them.", "structure": {"cell": {"a": 3.424, "b": 11.355, "c": 11.876}, "sites": [["Zr", "4a", 0, 0, 0], ["Zr", "4c", 0, 0.4239, 0.25], ["Zr", "8f", 0, 0.2621, 0.6068], ["Ga", "4c", 0, 0.1102, 0.25], ["C", "8f", 0, 0.3637, 0.0601]], "relaxed_in": "r²SCAN", "starting_structure": "a calculated one from the Alexandria database"}, "values": {"resistivity_300K_microohm_cm": 38, "resistivity_by_axis_300K_microohm_cm": {"a": 24, "b": 44, "c": 66}, "resistivity_rise_300K_percent_per_K": 0.41, "resistivity_77K_microohm_cm": 4.3, "resistivity_of_8nm_wire_along_best_of_three_axes_300K_microohm_cm": 33, "current_weighted_mean_free_path_300K_nm": 4.8, "drude_lifetime_300K_fs": 11, "electronic_thermal_conductivity_by_wiedemann_franz_300K_W_per_m_K": 19, "plasma_energy_eV": 3.4, "plasma_energy_by_axis_eV": {"a": 4.4, "b": 3.0, "c": 2.5}, "root_mean_square_fermi_speed_1e6_m_per_s": 0.4, "states_of_both_spins_at_fermi_level_per_eV_per_atom": 0.45, "electron_phonon_coupling_lambda": 0.37, "transport_electron_phonon_coupling": 0.42, "phonon_energy_below_which_half_of_the_transport_coupling_lies_meV": 22, "phonon_energy_below_which_half_of_the_resistivity_at_77K_lies_meV": 17}, "ground_state": {"method": "r²SCAN", "program": "dft", "energy_above_hull_meV_per_atom": 30, "magnetic_order": "none"}, "notes_on_the_results": {"notes": ["In μΩ cm, the resistivity is 1207 times the transport coupling, λ_tr, over the square of the plasma energy in eV, times 0.88 for how fully 300 K excites the phonons, and times 0.99 for the rest: the current favours the states that scatter least, and the bands change within kT of the Fermi level. The rise with temperature and the value at 77 K are by Ziman's formula, which at 77 K lay 10 to 80% above the full Boltzmann equation in our tests.", "The wire is a square one along a, the best of three directions at right angles, whose walls scatter every electron diffusely. Wires in other directions may differ: in our two tests on cubic metals, they gave up to 7% more in NiAl, and about twice as much in ReO₃.", "The mean free path isn't scaled to the converged plasma energy, and its convergence with the mesh for the Fermi surface wasn't checked. With an eighth of the points on the mesh for the Fermi surface, the resistivity comes out within 1%, and the wire's differs by under 1%. The full mesh's density of states is within 3% of the converged one. The phonons' own mesh wasn't refined. At q = (0, 0, 0.5), q = (0, 1, 0.5) and q = (0.5, 0.5, 0.5) in the reciprocal axes of the cell that is given, where a distortion would double the primitive cell, the phonons are merely interpolated, so an instability there could be missed."]}, "run_times": {"this_property": ["r²SCAN single point, 2 runs (14 atoms): 7 s (48 k-points) and 16 s (450 k-points) on 4 vCPUs.", "r²SCAN relaxation (14 atoms, 192 k-points, 3 steps): 27 s on 4 vCPUs (Intel Xeon Platinum 8488C).", "r²SCAN DFPT electron–phonon coupling with its ground state, Boltzmann resistivity and Eliashberg equations (14 atoms, 324 k-points, 12-point q-mesh, 6,144-point fine k- and q-mesh): 50 min on 60 vCPUs (Intel Xeon).", "Together these used 50 vCPU-hours."]}}